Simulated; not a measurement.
{"formula": "MgSnP2O7", "space_group": "P-1", "property": "refractive index and optical absorption", "method": {"name": "r²SCAN by independent particles, moved to HSE06's gap, without excitons, local fields, phonons or spin–orbit coupling", "program": "dft", "known_error": "In our tests on 54 crystals with direct gaps over 1.2 eV, it missed the refractive index measured below the gap by 3% on average, while Abbe numbers were about a quarter too high, and absorption near the edge was often only half the measured."}, "notes": ["Coordinates of k are in the reciprocal axes of the conventional cell.", "The remaining notes are on the crystal's structure and ground state.", "The gap in r²SCAN is typically 20 to 30% too narrow, by our tests."], "caution": "The crystal's structure or ground state is in some doubt; see the notes after the results.", "structure": {"cell": {"a": 6.602, "b": 6.859, "c": 7.032, "alpha": 76.25, "beta": 64.01, "gamma": 82.27}, "sites": [["Mg", "2i", 0.1799, 0.1733, 0.3979], ["Sn", "2i", 0.383, 0.2878, 0.7761], ["P", "2i", 0.1521, 0.6463, 0.1912], ["P", "2i", 0.2842, 0.8139, 0.7167], ["O", "2i", 0.0876, 0.3315, 0.6399], ["O", "2i", 0.1106, 0.9188, 0.6328], ["O", "2i", 0.1333, 0.7136, 0.9604], ["O", "2i", 0.2467, 0.4332, 0.1937], ["O", "2i", 0.2978, 0.7959, 0.1969], ["O", "2i", 0.4148, 0.6494, 0.5914], ["O", "2i", 0.4548, 0.9454, 0.7155]], "relaxed_in": "r²SCAN", "starting_structure": "a calculated one from the Materials Project"}, "values": {"refractive_index_at_long_wavelengths": 1.78, "electronic_permittivity": 3.18, "refractive_index_at_589_nm": 1.82, "refractive_index_at_589_nm_by_polarisation": {"at 41° from c": 1.79, "at 26° from a": 1.82, "at 13° from b": 1.84}, "birefringence_at_long_wavelengths": 0.037, "birefringence_at_589_nm": 0.042, "abbe_number": 34, "onset_of_direct_absorption_at_1_per_μm_eV": 5.0, "onset_above_band_gap_eV": 0.19, "onset_of_direct_absorption_at_10_per_μm_eV": 5.22, "direct_absorption_at_589_nm_per_μm": 0, "efficiency_of_an_ideal_solar_cell_0.5_μm_thick_by_direct_absorption_percent": 0.0}, "ground_state": {"method": "r²SCAN", "program": "dft", "energy_above_hull_meV_per_atom": 67, "magnetic_order": "none"}, "notes_on_the_results": {"notes": ["Every transition is moved up by 0.73 eV, which makes the least direct gap 4.81 eV, as in HSE06. That is also its band gap.", "The transition across r²SCAN's least direct gap, at the zone-boundary point k = (0.5, 0.5, 0.5), is forbidden or nearly so: its Kane energy 2|p|²/m is under 0.01 eV. The first transition at that point whose mean Kane energy is 1 eV or more lies 0.48 eV higher.", "Some polarisation reaches 1 per μm at 4.93 eV, and at 5.30 eV all of them do, a spread of 0.38 eV. The first polarisation lies at 49° from b and the last at 30° from a, 80° apart.", "Up to 12 eV, the mean ε₂, smoothed by 0.1 eV, has peaks of 2.9 at 5.6 eV, 2.6 at 6.4 eV, 2.3 at 7.4 eV and 2.4 at 9.2 eV.", "The onsets share the error of HSE06's gap. In our tests on crystals other than halides to which it gave 4 to 6 eV, HSE06 missed 14 measured band gaps by 0.4 eV on average, nearly always too narrow, and 28 edges of absorption by as much, either way.", "The remaining notes are on the crystal's structure and ground state.", "Another structure of this formula, one from the Materials Project in space group P2_1/c, lies 30 meV per atom below the crystal."]}, "run_times": {"this_property": ["HSE06 single point with band energies (22 atoms, 3×3×3 k-mesh, bands at 7 k-points): 18 s on 16 vCPUs (AMD EPYC).", "r²SCAN single point with independent-particle optics (22 atoms, 64 k-points, 138 bands, k·p interpolation between the k-points): 26 s on 16 vCPUs (AMD EPYC).", "r²SCAN single point with independent-particle optics (22 atoms, 64 k-points, 1 k-point for the optics, 37 empty bands): 16 s on 16 vCPUs (AMD EPYC).", "Together these used 16 vCPU-minutes."]}}